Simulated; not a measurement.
{"material": "amorphous Hf₅₃Zr₄₇ oxide", "family": "amorphous high-κ oxides", "design": {"base": "Zr", "second": "Hf", "second_percent": 53, "third": null, "third_percent": 0, "fourth": null, "fourth_percent": 0, "nitrogen": 0}, "nominal_atomic_percent": {"Hf": 17.67, "O": 66.67, "Zr": 15.67}, "method": "One cell of this glass, which learned potentials quenched from the melt and DFT then relaxed. One cell's values scatter about the glass's. Springs kept the hot anions from pairing. So fast a quench leaves more disorder than a real glass has, and the composition may really crystallise or unmix. VASP then calculated the cells in r²SCAN+rVV10 at one k-point, without spin. A cell counts as relaxed if no force is over 0.15 eV/Å. A learned potential proposes how the ions follow a strain or a field, and directions in which it slides are pinned. That can leave one cell's modulus a fifth too high. The moduli are Voigt's averages, an upper bound. Neighbours are counted within 1.32 times the cation's usual distance to its three nearest anions, and their means are over the cations. The mean bond length averages each kind of bond's median. The formation energy is from the elements' crystals and molecules, whose runs had their own cutoff and k-meshes, with no correction. The electrons' responses are plain r²SCAN's. The spectrum is of independent electrons on a finer mesh, with the empty bands raised by HSE06's shift. Tauc's line is fitted where α is 30,000 to 200,000 per cm, and no gap is given where it ends well below the cells' lowest transitions. The index is at 633 nm, from ε∞ in a finite field, with that spectrum's dispersion.", "check_against_measurements": {"summary": "Against measurements on dense films and bulk glasses of oxides and oxynitrides, this method's mean error, and its root-mean-square error in a change, were: density 1% low and 5% (45 cases); Young's modulus 18% low and 21% (29 cases); index 1% high and 3% (34 cases); dielectric constant κ 3% low and 37% (76 cases); Tauc gap 13% low and 23% (31 cases, and 1 with no value). Over amorphous materials of all sorts, they were 1% high and 2% for 50 bond lengths, and 1% high and 13% for 53 coordination numbers. No formation energy or thermal conductivity was compared.", "properties": {"density": {"bar": "met", "least_change_taken_as_resolved": "12%"}, "Young's modulus": {"bar": "missed, with an error in a change of 21% (23% among films), against a bar of 11% and 64% for predicting no change", "least_change_taken_as_resolved": "26%"}, "refractive index": {"bar": "missed, with an error in a change of 4.1% among films, against a bar of 3.5% and 19% for predicting no change", "least_change_taken_as_resolved": "7%"}, "dielectric constant κ": {"bar": "missed, with an error in a change of 37% (45% among films), against a bar of 15% and 90% for predicting no change", "least_change_taken_as_resolved": "57%"}, "Tauc gap": {"bar": "missed, with an error in a change of 23%, against a bar of 9% and 39% for predicting no change", "least_change_taken_as_resolved": "26%"}, "mean bond length": {"bar": "missed, with an error in a change of 2.7% among films, against a bar of 2% and 22% for predicting no change", "least_change_taken_as_resolved": "4%"}, "mean coordination number": {"bar": "missed, with an error in a change of 13% (15% among films), against a bar of 10% and 69% for predicting no change", "least_change_taken_as_resolved": "17%"}}}, "known_limit": "In the comparison with measurements, five of nine films with much La or Zr had a calculated κ of 1.6 to 1.8 times the measured one, though two of LaLuO₃ had a third too little. So a rise in κ that comes from adding either may not be real.", "atoms_in_the_cell": {"Hf": 18, "O": 68, "Zr": 16}, "density_g_per_cm3": 7.646, "youngs_modulus_gpa": 148.413, "mean_coordination": 6.618, "mean_bond_length_angstrom": 2.115, "formation_energy_ev_per_atom": -3.699, "static_dielectric_constant": 21.837, "refractive_index": 2.147, "tauc_gap_ev": 5.182, "bulk_modulus_gpa": 142.36, "shear_modulus_gpa": 55.952, "electronic_dielectric_constant": 4.464, "hse06_gap_between_levels_at_gamma_ev": 4.937, "failures": [], "structure_from_the_learned_potential": {"cubic_cell_side_angstrom": 10.807, "positions_angstrom": {"Hf": [[1.367, 7.325, 4.506], [1.171, 3.607, 2.952], [2.08, 10.131, 6.452], [4.952, 2.893, 2.84], [10.168, 5.855, 1.361], [6.928, 6.208, 2.552], [2.264, 0.096, 3.508], [3.472, 7.548, 7.692], [2.39, 5.747, 10.291], [8.74, 7.754, 5.305], [7.806, 6.994, 9.905], [4.545, 8.239, 4.166], [9.485, 10.526, 8.095], [6.686, 1.791, 8.464], [8.81, 4.422, 8.218], [7.547, 10.182, 10.585], [2.048, 10.649, 9.558], [8.357, 2.718, 2.465]], "O": [[0.111, 3.024, 4.715], [3.046, 6.981, 0.995], [4.04, 1.035, 2.635], [0.82, 1.17, 10.541], [3.404, 9.723, 0.278], [7.755, 1.127, 1.286], [1.523, 1.756, 2.651], [4.928, 8.232, 6.351], [5.643, 1.114, 6.71], [0.846, 9.435, 4.692], [5.194, 3.545, 4.883], [3.568, 10.157, 5.102], [9.957, 4.395, 2.746], [0.496, 7.188, 2.602], [6.568, 1.707, 3.371], [7.463, 10.644, 7.999], [8.715, 9.679, 1.363], [3.239, 9.584, 8.138], [10.068, 2.786, 8.592], [8.313, 3.344, 4.446], [1.6, 3.976, 9.243], [2.058, 8.057, 6.337], [8.959, 8.762, 9.462], [5.155, 2.73, 0.844], [3.232, 3.886, 3.25], [4.074, 7.094, 9.549], [6.755, 4.206, 2.3], [0.545, 6.884, 0.021], [1.741, 6.72, 8.576], [6.034, 0.642, 9.99], [10.473, 6.84, 5.482], [3.848, 4.418, 10.08], [2.544, 3.469, 6.606], [6.894, 5.61, 8.66], [8.829, 9.208, 3.94], [7.301, 8.114, 6.704], [3.413, 1.353, 9.956], [5.968, 9.955, 1.319], [9.521, 9.314, 6.422], [1.179, 4.541, 1.033], [5.413, 7.586, 2.368], [5.177, 3.108, 8.505], [9.421, 6.44, 8.633], [9.542, 4.731, 10.504], [9.999, 2.437, 1.266], [0.791, 9.293, 10.512], [6.451, 8.477, 9.999], [4.296, 5.724, 6.872], [9.331, 0.886, 3.204], [1.935, 1.208, 7.843], [6.07, 6.543, 4.529], [8.59, 6.366, 3.671], [6.124, 9.523, 4.276], [3.323, 6.635, 4.507], [6.135, 6.092, 0.381], [0.843, 10.173, 2.159], [7.716, 0.389, 5.248], [9.975, 1.036, 6.663], [7.477, 3.217, 9.698], [9.179, 0.465, 9.975], [2.889, 8.831, 3.024], [8.413, 6.809, 1.058], [8.14, 5.603, 6.214], [1.31, 5.176, 4.472], [1.329, 0.882, 5.248], [7.688, 2.996, 7.107], [10.331, 4.363, 6.795], [0.609, 9.721, 8.133]], "Zr": [[0.089, 3.135, 10.354], [6.842, 2.316, 5.389], [10.177, 0.394, 1.113], [0.561, 2.584, 6.642], [4.818, 8.046, 0.448], [5.842, 4.264, 10.295], [3.404, 4.697, 5.222], [6.287, 10.018, 6.291], [0.061, 7.815, 9.045], [1.589, 8.401, 1.369], [4.642, 0.667, 0.655], [7.48, 10.496, 2.947], [9.764, 4.843, 4.897], [10.01, 10.718, 4.915], [6.276, 6.357, 6.547], [3.186, 2.887, 8.592]]}}, "structure_relaxed_by_dft": {"cubic_cell_side_angstrom": 10.775, "positions_angstrom": {"Hf": [[1.375, 7.317, 4.488], [1.165, 3.586, 2.934], [2.077, 10.105, 6.438], [4.937, 2.879, 2.839], [10.119, 5.877, 1.393], [6.905, 6.195, 2.534], [2.26, 0.095, 3.503], [3.455, 7.517, 7.678], [2.367, 5.715, 10.276], [8.694, 7.718, 5.285], [7.79, 6.984, 9.849], [4.534, 8.213, 4.165], [9.459, 10.494, 8.063], [6.678, 1.794, 8.447], [8.797, 4.416, 8.194], [7.521, 10.153, 10.548], [2.046, 10.619, 9.532], [8.329, 2.706, 2.446]], "O": [[0.121, 3.006, 4.69], [3.031, 6.946, 1.006], [4.03, 1.028, 2.646], [0.824, 1.181, 10.498], [3.369, 9.684, 0.289], [7.695, 1.123, 1.27], [1.513, 1.735, 2.612], [4.917, 8.188, 6.345], [5.625, 1.123, 6.702], [0.855, 9.419, 4.694], [5.19, 3.554, 4.866], [3.583, 10.104, 5.096], [9.923, 4.362, 2.718], [0.488, 7.179, 2.596], [6.55, 1.698, 3.367], [7.435, 10.609, 7.988], [8.697, 9.65, 1.35], [3.242, 9.546, 8.124], [10.029, 2.769, 8.557], [8.289, 3.345, 4.424], [1.584, 3.965, 9.199], [2.043, 8.022, 6.326], [8.933, 8.737, 9.422], [5.133, 2.714, 0.85], [3.212, 3.856, 3.239], [4.061, 7.053, 9.525], [6.731, 4.194, 2.27], [0.53, 6.877, 0.025], [1.732, 6.686, 8.557], [6.008, 0.645, 9.961], [10.441, 6.836, 5.448], [3.825, 4.392, 10.069], [2.537, 3.446, 6.589], [6.872, 5.589, 8.63], [8.807, 9.176, 3.918], [7.284, 8.086, 6.724], [3.402, 1.353, 9.941], [5.942, 9.903, 1.314], [9.486, 9.275, 6.399], [1.162, 4.539, 1.021], [5.383, 7.56, 2.37], [5.175, 3.11, 8.505], [9.394, 6.434, 8.574], [9.502, 4.743, 10.461], [9.953, 2.419, 1.244], [0.755, 9.294, 10.482], [6.426, 8.455, 9.95], [4.275, 5.694, 6.864], [9.29, 0.887, 3.185], [1.941, 1.186, 7.814], [6.105, 6.552, 4.518], [8.604, 6.344, 3.605], [6.124, 9.478, 4.275], [3.328, 6.605, 4.502], [6.105, 6.091, 0.385], [0.838, 10.132, 2.168], [7.697, 0.388, 5.25], [9.953, 1.028, 6.635], [7.472, 3.21, 9.687], [9.148, 0.471, 9.938], [2.856, 8.782, 3.044], [8.373, 6.815, 1.041], [8.127, 5.611, 6.17], [1.295, 5.168, 4.446], [1.358, 0.885, 5.227], [7.667, 3.011, 7.089], [10.311, 4.363, 6.772], [0.612, 9.693, 8.098]], "Zr": [[0.072, 3.141, 10.325], [6.835, 2.311, 5.377], [10.167, 0.382, 1.097], [0.568, 2.575, 6.625], [4.809, 7.998, 0.447], [5.827, 4.243, 10.286], [3.392, 4.672, 5.211], [6.25, 9.98, 6.294], [0.068, 7.793, 9.001], [1.586, 8.384, 1.348], [4.626, 0.654, 0.663], [7.453, 10.462, 2.932], [9.748, 4.832, 4.87], [9.967, 10.684, 4.887], [6.257, 6.331, 6.551], [3.182, 2.882, 8.575]]}}, "run_times": ["melt and quench on the learned potential PET-MAD-S 1.6 (with VASP's single points, to correct its pressure), 4 runs (102 atoms): 6,492 to 8,487 s each on 4 vCPUs (AMD EPYC, Intel Xeon).", "r²SCAN+rVV10 relaxation in VASP, 6 runs (102 atoms): 265 to 737 s each on 16 vCPUs (AMD EPYC, Intel Xeon).", "r²SCAN response to a field in VASP, 4 runs (102 atoms): 1,062 to 2,627 s each on 16 vCPUs (AMD EPYC, Intel Xeon).", "r²SCAN+rVV10 force constants in VASP, 4 runs (102 atoms): 461 to 598 s each on 16 vCPUs (Intel Xeon).", "r²SCAN+rVV10 elastic constants in VASP, 6 runs (102 atoms): 840 to 8,031 s each on 16 vCPUs (AMD EPYC, Intel Xeon).", "HSE06 levels in VASP, 4 runs (102 atoms): 199 to 221 s each on 16 vCPUs (AMD EPYC).", "r²SCAN optical spectrum in VASP, 4 runs (102 atoms): 927 to 1,144 s each on 16 vCPUs (AMD EPYC).", "melt and quench on the learned potential PET-MAD-S 1.6, 2 runs (102 atoms): 3,666 to 9,513 s each on 4 vCPUs (AMD EPYC, Intel Xeon)."]}